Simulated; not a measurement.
{"material": "amorphous La₅₇Si₃₁Al₆Y₆ oxynitride with 29% N", "family": "amorphous high-κ oxides", "design": {"base": "La", "second": "Y", "second_percent": 6, "third": "Si", "third_percent": 31, "fourth": "Al", "fourth_percent": 6, "nitrogen": 29}, "nominal_atomic_percent": {"Al": 2.45, "La": 23.31, "N": 17.14, "O": 41.97, "Si": 12.68, "Y": 2.45}, "method": "One cell of this glass, which learned potentials quenched from the melt and DFT then relaxed. One cell's values scatter about the glass's. Springs kept the hot anions from pairing. So fast a quench leaves more disorder than a real glass has, and the composition may really crystallise or unmix. VASP then calculated the cells in r²SCAN+rVV10 at one k-point, without spin. A cell counts as relaxed if no force is over 0.15 eV/Å. A learned potential proposes how the ions follow a strain or a field, and directions in which it slides are pinned. That can leave one cell's modulus a fifth too high. The moduli are Voigt's averages, an upper bound. Neighbours are counted within 1.32 times the cation's usual distance to its three nearest anions, and their means are over the cations. The mean bond length averages each kind of bond's median. The formation energy is from the elements' crystals and molecules, whose runs had their own cutoff and k-meshes, with no correction. The electrons' responses are plain r²SCAN's. The spectrum is of independent electrons on a finer mesh, with the empty bands raised by HSE06's shift. Tauc's line is fitted where α is 30,000 to 200,000 per cm, and no gap is given where it ends well below the cells' lowest transitions. The index is at 633 nm, from ε∞ in a finite field, with that spectrum's dispersion.", "check_against_measurements": {"summary": "Against measurements on dense films and bulk glasses of oxides and oxynitrides, this method's mean error, and its root-mean-square error in a change, were: density 1% low and 5% (45 cases); Young's modulus 18% low and 21% (29 cases); index 1% high and 3% (34 cases); dielectric constant κ 3% low and 37% (76 cases); Tauc gap 13% low and 23% (31 cases, and 1 with no value). Over amorphous materials of all sorts, they were 1% high and 2% for 50 bond lengths, and 1% high and 13% for 53 coordination numbers. No formation energy or thermal conductivity was compared.", "properties": {"density": {"bar": "met", "least_change_taken_as_resolved": "12%"}, "Young's modulus": {"bar": "missed, with an error in a change of 21% (23% among films), against a bar of 11% and 64% for predicting no change", "least_change_taken_as_resolved": "26%"}, "refractive index": {"bar": "missed, with an error in a change of 4.1% among films, against a bar of 3.5% and 19% for predicting no change", "least_change_taken_as_resolved": "7%"}, "dielectric constant κ": {"bar": "missed, with an error in a change of 37% (45% among films), against a bar of 15% and 90% for predicting no change", "least_change_taken_as_resolved": "57%"}, "Tauc gap": {"bar": "missed, with an error in a change of 23%, against a bar of 9% and 39% for predicting no change", "least_change_taken_as_resolved": "26%"}, "mean bond length": {"bar": "missed, with an error in a change of 2.7% among films, against a bar of 2% and 22% for predicting no change", "least_change_taken_as_resolved": "4%"}, "mean coordination number": {"bar": "missed, with an error in a change of 13% (15% among films), against a bar of 10% and 69% for predicting no change", "least_change_taken_as_resolved": "17%"}}}, "known_limit": "In the comparison with measurements, five of nine films with much La or Zr had a calculated κ of 1.6 to 1.8 times the measured one, though two of LaLuO₃ had a third too little. So a rise in κ that comes from adding either may not be real.", "atoms_in_the_cell": {"Al": 2, "La": 23, "N": 17, "O": 41, "Si": 13, "Y": 2}, "density_g_per_cm3": 5.247, "youngs_modulus_gpa": 74.35, "mean_coordination": 5.525, "mean_bond_length_angstrom": 2.278, "formation_energy_ev_per_atom": -2.892, "static_dielectric_constant": 20.224, "refractive_index": 2.065, "tauc_gap_ev": 3.786, "bulk_modulus_gpa": 88.023, "shear_modulus_gpa": 27.35, "electronic_dielectric_constant": 4.103, "hse06_gap_between_levels_at_gamma_ev": 3.703, "failures": [], "structure_from_the_learned_potential": {"cubic_cell_side_angstrom": 11.4, "positions_angstrom": {"Al": [[8.362, 4.724, 10.349], [7.315, 2.047, 5.139]], "La": [[6.28, 3.347, 7.832], [4.392, 8.05, 5.311], [2.822, 1.18, 1.251], [2.695, 1.798, 5.837], [6.074, 10.661, 10.829], [5.647, 6.925, 9.827], [1.091, 10.182, 4.694], [4.529, 4.148, 3.967], [3.594, 8.734, 1.2], [0.366, 10.727, 9.459], [0.161, 7.916, 7.098], [7.303, 2.728, 1.903], [10.883, 1.894, 3.088], [10.607, 5.096, 1.27], [9.236, 4.997, 4.97], [3.222, 5.194, 7.438], [1.295, 6.593, 3.949], [8.219, 9.034, 5.822], [3.751, 9.577, 8.281], [9.05, 1.544, 10.37], [5.289, 11.139, 3.837], [0.926, 3.2, 10.044], [10.261, 1.149, 6.677]], "N": [[10.187, 4.435, 10.243], [11.342, 5.905, 5.786], [10.175, 9.491, 1.895], [8.932, 10.534, 10.961], [1.093, 9.444, 0.084], [2.661, 5.21, 2.204], [0.75, 5.268, 8.418], [0.898, 3.07, 1.108], [10.356, 8.793, 4.731], [11.085, 7.094, 10.566], [2.441, 7.002, 11.306], [8.052, 8.041, 3.162], [7.508, 5.219, 8.81], [2.758, 2.575, 3.273], [1.601, 8.783, 2.746], [3.418, 2.689, 9.015], [6.891, 8.46, 0.568]], "O": [[4.186, 0.11, 9.817], [2.41, 0.317, 7.955], [3.383, 11.007, 4.982], [4.797, 2.606, 0.107], [3.579, 5.966, 5.083], [4.547, 10.979, 1.445], [9.23, 3.775, 2.62], [5.495, 8.719, 2.861], [6.061, 10.4, 8.239], [0.817, 11.304, 2.17], [2.968, 4.416, 11.009], [11.289, 10.277, 7.247], [10.842, 1.473, 9.026], [4.524, 7.352, 7.668], [1.561, 3.704, 6.511], [7.41, 3.658, 5.809], [7.708, 3.269, 11.075], [8.447, 11.008, 7.169], [8.299, 5.996, 0.22], [6.436, 1.095, 6.412], [9.856, 6.517, 8.327], [10.31, 3.641, 6.706], [0.524, 1.087, 5.098], [8.926, 1.546, 4.685], [10.455, 6.83, 2.826], [6.127, 1.946, 3.827], [4.96, 4.664, 9.457], [9.312, 0.954, 1.472], [4.586, 8.944, 10.299], [1.85, 0.995, 10.41], [4.772, 6.185, 0.739], [7.797, 7.88, 8.961], [6.465, 4.624, 2.827], [7.567, 10.572, 2.1], [6.102, 9.617, 5.371], [1.586, 8.518, 9.102], [0.471, 4.248, 3.414], [2.144, 8.343, 5.887], [4.419, 3.546, 6.3], [8.07, 6.739, 6.483], [7.242, 1.264, 8.868]], "Si": [[7.009, 8.985, 2.184], [1.76, 3.749, 2.468], [9.084, 10.731, 1.253], [7.007, 0.157, 7.656], [0.229, 4.615, 6.842], [8.23, 6.53, 8.087], [0.594, 9.707, 1.693], [10.87, 5.794, 9.445], [4.171, 3.506, 10.325], [1.204, 7.919, 10.651], [3.051, 1.076, 9.26], [9.783, 8.3, 3.204], [3.162, 5.695, 0.656]], "Y": [[8.939, 8.216, 10.893], [6.791, 6.374, 1.711]]}}, "structure_relaxed_by_dft": {"cubic_cell_side_angstrom": 11.403, "positions_angstrom": {"Al": [[8.37, 4.723, 10.37], [7.308, 2.048, 5.142]], "La": [[6.281, 3.347, 7.834], [4.427, 8.046, 5.35], [2.825, 1.172, 1.236], [2.702, 1.791, 5.844], [6.072, 10.686, 10.828], [5.645, 6.928, 9.839], [1.108, 10.176, 4.708], [4.548, 4.149, 3.966], [3.617, 8.735, 1.2], [0.354, 10.72, 9.457], [0.175, 7.899, 7.109], [7.37, 2.723, 1.951], [10.91, 1.887, 3.085], [10.648, 5.123, 1.267], [9.24, 4.999, 4.949], [3.215, 5.191, 7.449], [1.312, 6.591, 3.948], [8.25, 9.027, 5.86], [3.738, 9.586, 8.29], [9.041, 1.534, 10.369], [5.293, 11.134, 3.837], [0.91, 3.19, 10.049], [10.262, 1.156, 6.671]], "N": [[10.199, 4.449, 10.254], [11.356, 5.902, 5.786], [10.185, 9.51, 1.91], [8.928, 10.543, 10.964], [1.071, 9.459, 0.079], [2.641, 5.229, 2.198], [0.75, 5.276, 8.41], [0.915, 3.08, 1.097], [10.358, 8.782, 4.745], [11.094, 7.116, 10.54], [2.448, 7.018, 11.307], [8.06, 8.043, 3.156], [7.512, 5.192, 8.821], [2.77, 2.572, 3.267], [1.61, 8.797, 2.744], [3.377, 2.699, 9.013], [6.882, 8.473, 0.561]], "O": [[4.164, 0.117, 9.834], [2.402, 0.318, 7.943], [3.394, 10.986, 5.013], [4.779, 2.609, 0.087], [3.593, 5.969, 5.081], [4.554, 10.992, 1.453], [9.267, 3.807, 2.615], [5.495, 8.721, 2.869], [6.039, 10.404, 8.238], [0.814, 11.321, 2.171], [2.955, 4.434, 11.003], [11.274, 10.266, 7.247], [10.824, 1.469, 9.016], [4.517, 7.337, 7.697], [1.554, 3.685, 6.523], [7.412, 3.659, 5.809], [7.731, 3.271, 11.116], [8.453, 11.015, 7.195], [8.288, 6.022, 0.198], [6.445, 1.091, 6.408], [9.846, 6.508, 8.322], [10.309, 3.635, 6.705], [0.525, 1.072, 5.104], [8.922, 1.563, 4.665], [10.459, 6.84, 2.812], [6.125, 1.94, 3.825], [4.936, 4.67, 9.435], [9.316, 0.957, 1.477], [4.583, 8.954, 10.31], [1.822, 0.99, 10.406], [4.772, 6.191, 0.751], [7.785, 7.872, 8.936], [6.51, 4.643, 2.871], [7.569, 10.58, 2.102], [6.142, 9.611, 5.359], [1.601, 8.535, 9.104], [0.481, 4.239, 3.416], [2.15, 8.337, 5.907], [4.417, 3.536, 6.293], [8.057, 6.711, 6.47], [7.217, 1.264, 8.879]], "Si": [[7.011, 8.987, 2.184], [1.777, 3.752, 2.465], [9.09, 10.731, 1.256], [6.997, 0.151, 7.661], [0.227, 4.612, 6.847], [8.218, 6.503, 8.08], [0.593, 9.716, 1.694], [10.877, 5.803, 9.44], [4.145, 3.512, 10.313], [1.208, 7.935, 10.656], [3.031, 1.082, 9.258], [9.785, 8.312, 3.207], [3.156, 5.708, 0.655]], "Y": [[8.931, 8.226, 10.872], [6.808, 6.372, 1.72]]}}, "run_times": ["melt and quench on the learned potential PET-MAD-S 1.6 (with VASP's single points, to correct its pressure), 6 runs (98 to 100 atoms): 3,580 to 7,644 s each on 4 vCPUs (AMD EPYC, Intel Xeon).", "r²SCAN+rVV10 relaxation in VASP, 6 runs (98 to 100 atoms): 480 to 1,465 s each on 16 vCPUs (AMD EPYC).", "r²SCAN response to a field in VASP, 4 runs (98 to 100 atoms): 3,317 to 4,827 s each on 16 vCPUs (AMD EPYC).", "r²SCAN+rVV10 force constants in VASP, 4 runs (98 to 100 atoms): 808 to 1,313 s each on 16 vCPUs (AMD EPYC, Intel Xeon).", "r²SCAN+rVV10 elastic constants in VASP, 6 runs (98 to 100 atoms): 1,027 to 2,717 s each on 16 vCPUs (AMD EPYC, Intel Xeon).", "HSE06 levels in VASP, 4 runs (98 to 100 atoms): 393 to 558 s each on 16 vCPUs (AMD EPYC, Intel Xeon).", "r²SCAN optical spectrum in VASP, 4 runs (98 to 100 atoms): 859 to 2,112 s each on 16 vCPUs (AMD EPYC, Intel Xeon)."]}